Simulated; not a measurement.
{"formula": "KAgHgBr6", "space_group": "P1", "property": "orbital make-up of the electronic states", "method": {"name": "r²SCAN+rVV10, with Löwdin's projections of the states", "program": "our DFT code", "known_error": "In our tests on 61 crystals, our DFT code and VASP agreed within 0.05 eV on a centre and 1 point on a share nine times in ten, but another choice of orbitals often changes a share by 10 to 60% of itself, and typically moves a centre by 0.1 eV, or by 0.3 for an early metal's d and 0.7 for a metal's p."}, "notes": ["Our DFT code projects the states on free atoms' orbitals, made orthogonal by Löwdin's method, and our own script averages over energy, so counts and shares are approximate.", "A shell's centre is the mean energy of the middle 80% of its filled states, over all its element's atoms, and its marks are the means around their 10% and 90% points. Its count includes its share of the bonds, so a formally empty shell has one too.", "Energies are from the valence-band top, and states are counted down to −12 eV, or −17 for K 3p, Hg 5d and Br 4p. A shell may have gaps between its marks, so its centre is a mean and needn't be a level. Weight in a distant band can pull a mark far out, and the centre too.", "The shares of the highest filled and the lowest empty state are means over any states that are degenerate with them. Those within 0.3 eV can differ, since a flatter band nearby can outweigh that state.", "The rest of the states lies in shells that aren't named, such as most elements' outer s, or in no orbital, as between the atoms. Most metals' empty p shells aren't projected on, so their neighbours' counts and shares take in part of that weight.", "These states are calculated without spin–orbit coupling, which would split Br 4p and Hg 5d.", "The remaining notes are on the crystal's structure and ground state.", "The gap of a halide in r²SCAN+rVV10 is typically 25 to 35% too narrow, by our tests."], "caution": "The crystal's structure or ground state is in some doubt; see the notes after the results.", "structure": {"cell": {"a": 5.227, "b": 7.322, "c": 7.73, "alpha": 78.55, "beta": 84.23, "gamma": 74.64}, "sites": [["K", "1a", 0, 0, 0], ["Ag", "1a", 1.0076, 0.5452, 0.4315], ["Hg", "1a", 0.5042, 0.0489, 0.5102], ["Br", "1a", 0.3224, 0.4998, 0.1089], ["Br", "1a", 0.4175, 0.2179, 0.7659], ["Br", "1a", 0.6606, 0.6177, 0.9027], ["Br", "1a", 0.5613, 0.8441, 0.2797], ["Br", "1a", 1.0278, 0.7539, 0.6628], ["Br", "1a", 0.9437, 0.2353, 0.353]], "relaxed_in": "r²SCAN+rVV10", "starting_structure": "a calculated one from the Alexandria database"}, "values": {"filled_shells": {"K 3p": {"electrons_per_atom": 6.0, "centre_eV": -12.75, "lower_mark_eV": -12.8, "upper_mark_eV": -12.7}, "Ag 4d": {"electrons_per_atom": 9.9, "centre_eV": -2.2, "lower_mark_eV": -3.4, "upper_mark_eV": -0.7}, "Hg 5d": {"electrons_per_atom": 9.9, "centre_eV": -6.09, "lower_mark_eV": -6.7, "upper_mark_eV": -5.0}, "Br 4p": {"electrons_per_atom": 5.4, "centre_eV": -2.0, "lower_mark_eV": -4.3, "upper_mark_eV": -0.5}}, "shares_within_0.3_eV_of_the_valence_band_top_percent": {"Br 4p": 74, "Ag 4d": 22, "Hg 5d": 1, "the rest": 3}, "shares_within_0.3_eV_of_the_conduction_band_bottom_percent": {"Br 4p": 88, "Ag 4d": 2, "the rest": 10}, "shares_of_the_highest_filled_state_percent": {"Br 4p": 86, "Ag 4d": 11, "Hg 5d": 2, "the rest": 2}, "shares_of_the_lowest_empty_state_percent": {"Br 4p": 83, "Ag 4d": 1, "Hg 5d": 1, "the rest": 15}}, "ground_state": {"method": "r²SCAN+rVV10", "program": "our DFT code", "energy_above_hull_meV_per_atom": 57, "magnetic_order": "none"}, "notes_on_the_results": {"notes": ["The highest energy at which K 3p holds most of the states is −12.68 eV, and the next band begins 5.80 eV above that.", "The remaining notes are on the crystal's structure and ground state.", "The crystal's relaxation moved far from the starting structure."]}, "run_times": {"this_property": ["Our DFT code, r²SCAN+rVV10 single point with density of states (9 atoms, 80 k-points, 704-point k-mesh for the density of states): 75 s on 16 vCPUs (Intel Xeon)."]}}